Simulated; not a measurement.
{"formula": "CaTa2O3(PO4)2", "space_group": "C2/c", "property": "lattice thermal conductivity", "of": {"temperature_K": 600}, "method": {"name": "the phonons' Boltzmann equation with three-phonon, four-phonon and isotope scattering, and wave-like tunnelling between branches, on forces from r²SCAN", "program": "The DFT code, phono3py 4.13 and FourPhonon 1.3, with our own scripts for the force constants", "known_error": "In our test of r²SCAN near 300 K on 7 crystals with such strongly damped phonons, it was typically a factor of 1.4 from the measured value, and mostly too low."}, "notes": ["The crystal is taken as perfectly ordered, and any mixing of its elements on one kind of site, as in a solid solution, would usually lower the conductivity, and greatly if their masses differ widely.", "The conductivity is a mean over directions, for the perfect lattice as it is at 0 K, whether or not that survives to this temperature.", "The force constants were fitted to the forces in 70 randomly displaced supercells, with Born charges found by perturbation theory with r²SCAN.", "The strongest bonds set the cubic forces' share, which says little of a loosely held atom.", "The carriers' medians are weighted by the heat that each mode carries, and that of the free path needn't be the product of the other two. These medians follow whichever modes still carry the heat, so more scattering can raise them.", "Branches are counted from the lowest at each wavevector.", "The phonons' mesh has 162 wavevectors, and a listed mode's share of the heat is that of all its equivalent wavevectors together. The modes nearest Γ also stand for the longer waves that the mesh misses, so their shares, and those of the lowest frequencies, depend on the mesh. The four-phonon rates are sampled at random, so the lifetime and share of a mode that is scattered mostly that way can be far off.", "Tunnelling between branches is in the conductivity, and is left out of the shares of the heat and of the medians.", "Wavevectors q are in the reciprocal axes of the conventional cell.", "The values leave out spin–orbit coupling.", "The remaining notes are on the crystal's structure and ground state.", "In a wide-gap oxide of Ti, V, Nb, Ta, Mo or W, the gap in r²SCAN is typically 0 to 15% below the measured edge of absorption, by our tests."], "caution": "Some of these results are doubtful; see the notes after them.", "values": {"conductivity_W_per_m_K": 1.9, "conductivity_by_axis_W_per_m_K": {"a": 2.3, "b": 1.4, "c": 2.0}, "isotopically_pure_conductivity_W_per_m_K": 1.9, "conductivity_in_100_nm_grains_W_per_m_K": 1.7, "conductivity_by_axis_within_one_100_nm_grain_W_per_m_K": {"a": 2.0, "b": 1.4, "c": 1.9}, "frequency_below_which_heat_is_carried_in_100_nm_grains_cm-1": {"50%": 70, "90%": 712}, "percent_of_heat_by_the_lowest_three_branches_in_100_nm_grains": 51, "lattice_thermal_diffusivity_mm2_per_s": 0.7, "isochoric_heat_capacity_MJ_per_m3_K": 2.76, "heat_carriers": {"median_free_path_nm": 7.3, "median_speed_km_per_s": 2.8, "median_lifetime_ps": 2.8, "percent_of_heat_capacity_that_carries_half_the_heat": 0.76}, "frequency_below_which_heat_is_carried_cm-1": {"50%": 60, "90%": 573}, "percent_of_heat_by_frequency_cm-1": {"0 to 100": 67, "100 to 200": 12, "200 to 300": 7, "300 to 400": 2, "400 to 500": 2, "500 to 600": 0, "600 to 700": 1, "700 to 800": 3, "800 to 900": 3, "over 900": 4}, "percent_of_heat_by_branch": {"1": 19, "2": 23, "3": 16, "4": 2, "5": 5, "6": 2, "7 to 96": 33}, "modes_that_carry_the_most_heat": [{"branch": 3, "at": "q = (1/3, 0, 0)", "equivalent_wavevectors": 2, "frequency_cm-1": 53, "speed_km_per_s": 6.5, "lifetime_ps": 6.3, "percent_of_heat": 4.4}, {"branch": 1, "at": "q = (1/3, 0, 0)", "equivalent_wavevectors": 2, "frequency_cm-1": 24, "speed_km_per_s": 3.3, "lifetime_ps": 24, "percent_of_heat": 4.2}, {"branch": 3, "at": "q = (0, 0, 1/9)", "equivalent_wavevectors": 2, "frequency_cm-1": 40, "speed_km_per_s": 5.2, "lifetime_ps": 9.7, "percent_of_heat": 4.1}, {"branch": 2, "at": "q = (1/3, 0, 0)", "equivalent_wavevectors": 2, "frequency_cm-1": 24, "speed_km_per_s": 3.1, "lifetime_ps": 19, "percent_of_heat": 3.0}, {"branch": 2, "at": "q = (0, 1/3, 1/9)", "equivalent_wavevectors": 4, "frequency_cm-1": 41, "speed_km_per_s": 2.7, "lifetime_ps": 8.4, "percent_of_heat": 2.3}, {"branch": 1, "at": "q = (0, 0, 1/9)", "equivalent_wavevectors": 2, "frequency_cm-1": 23, "speed_km_per_s": 3.2, "lifetime_ps": 15, "percent_of_heat": 2.3}, {"branch": 2, "at": "q = (1/3, 0, −1/9)", "equivalent_wavevectors": 2, "frequency_cm-1": 36, "speed_km_per_s": 3.4, "lifetime_ps": 13, "percent_of_heat": 2.3}, {"branch": 2, "at": "q = (1/3, 1/3, 0)", "equivalent_wavevectors": 4, "frequency_cm-1": 45, "speed_km_per_s": 2.9, "lifetime_ps": 7.2, "percent_of_heat": 2.2}], "heat_capacity_weighted_anharmonic_linewidth_percent_of_frequency": 4.8, "cubic_forces_at_classical_thermal_displacements_percent_of_harmonic": 18, "four_phonon_percent_of_heat_carrying_phonons_scattering": 17, "tunnelling_percent_of_conductivity": 39}, "structure": {"cell": {"a": 14.969, "b": 10.793, "c": 5.225, "beta": 93.75}, "sites": [["Ca", "4e", 0, 0.1057, 0.25], ["Ta", "8f", 0.1245, 0.3795, 0.2329], ["P", "8f", 0.1482, 0.1671, 0.7431], ["O", "4e", 0, 0.3319, 0.25], ["O", "8f", 0.0841, 0.0689, 0.6352], ["O", "8f", 0.1117, 0.4756, 0.9268], ["O", "8f", 0.1199, 0.2154, 0.0045], ["O", "8f", 0.1502, 0.2743, 0.5491], ["O", "8f", 0.244, 0.1149, 0.7868]], "relaxed_in": "r²SCAN", "starting_structure": "a guess, made by putting other elements into another crystal's structure, and relaxing or resizing it with learned potentials"}, "ground_state": {"method": "r²SCAN", "program": "dft", "energy_above_hull_meV_per_atom": 0, "magnetic_order": "none"}, "notes_on_the_results": {"notes": ["The conductivity would be 14% higher without four-phonon scattering, and unchanged in the relaxation-time approximation.", "Our own correction for the longest sound waves, which phono3py's mesh samples poorly, gives 10% of the conductivity.", "The grains' walls are taken to scatter every phonon. The conductivity in grains includes 0.76 W/(m K) of tunnelling, which was calculated again with the walls' scattering added to the modes' widths. The values by axis within one grain include tunnelling.", "Tunnelling isn't calculated again for the mean values without four-phonon scattering and with one isotope of each element, but is held at 0.76 W/(m K).", "By the fitted force constants, the lowest optical mode at Γ is 62 cm⁻¹, moving the atoms mostly along c, with 70% of its kinetic energy on Ta and 25% on O; and the lowest mode of the waves that double the cell, at q = (1/2, 1/2, 0), is 49 cm⁻¹, moving the atoms mostly along c, with 72% of its kinetic energy on Ta and 22% on O. A mode can be low because its atoms are heavy, so these shares needn't show which atom is held most loosely.", "At 600 K its phonons are strongly damped. Heat then also shifts their frequencies, which is left out, and can change the value by a third or more.", "A separate calculation of its harmonic spectrum, by frozen waves, found no imaginary mode at its own wavevectors."]}, "run_times": {"this_property": ["Drawing of randomly displaced supercells: 4 s on 4 vCPUs (Intel Xeon).", "r²SCAN single point, 74 runs: from 9 s (160 atoms, 1 k-point) to 56 s (160 atoms, 4 k-points) on 16 vCPUs, summing to 31 min.", "r²SCAN DFPT permittivity and Born charges with their ground state (32 atoms, 30 k-points, further k-points of its own for the field's response): 26 s on 16 vCPUs (AMD EPYC).", "phono3py and FourPhonon, phonon Boltzmann transport with three-phonon scattering and randomly sampled four-phonon processes, after a fit of force constants to given forces (32 atoms, 162 three-phonon q-points): 10 min on 16 vCPUs (AMD EPYC).", "Together these used 11 vCPU-hours."]}}